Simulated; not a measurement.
{"formula": "TlCdBr3", "space_group": "Pnma", "property": "surface energy and band edges", "of": {"face": "(0 0 1)", "termination": "Br, with Tl at 0.59 Å beneath it as cut"}, "method": {"name": "r²SCAN+rVV10 on a slab, with HSE06 for the band edges that are marked so", "program": "dft", "known_error": "In our tests on ten faces, ionisation energies were on average 0.4 eV off in HSE06 and 0.8 in r²SCAN, and up to 1.1 and 1.7 too low (MgO), and seven faces' affinities 0.3 and 0.4 eV off on average, and up to 0.9 and 1.2; the surface energy is untested."}, "notes": ["The cut breaks 15.6 Tl–Br (3.38 to 3.46 Å) bonds per nm², for the two new faces together.", "The slab is bare and stoichiometric. A learned potential (PET-OMat) chose its cut and starting positions, from which r²SCAN+rVV10 relaxed it, with its middle held. A reconstruction may have been missed.", "The remaining notes are on the crystal's structure and ground state.", "Without spin–orbit coupling, the gap in r²SCAN+rVV10 of a halide of Tl or Pb is typically about 10% too narrow.", "With spin–orbit coupling a gap in r²SCAN+rVV10 is usually too narrow, so it needn't be nearer the real one than the gap without."], "structure": {"cell": {"a": 9.331, "b": 4.115, "c": 15.331}, "sites": [["Tl", "4c", 0.0666, 0.25, 0.1758], ["Cd", "4c", 0.3333, 0.25, 0.9431], ["Br", "4c", 0.2093, 0.25, 0.7856], ["Br", "4c", 0.3361, 0.25, 0.5067], ["Br", "4c", 0.4744, 0.25, 0.1056]], "relaxed_in": "r²SCAN+rVV10", "starting_structure": "a measured one from the Crystallography Open Database", "slab": {"atoms": 40, "thickness_A": 30.7, "surface_cell": {"a": 4.12, "b": 9.33, "gamma": 90.0}}}, "values": {"surface_energy_J_per_m2": 0.24, "ionisation_energy_eV": 6.33, "electron_affinity_eV": 3.21, "ionisation_energy_hse06_eV": 6.57, "electron_affinity_hse06_eV": 2.99, "gap_at_face_eV": 3.12, "tensile_surface_stress_averaged_over_directions_N_per_m": -0.1, "outer_atoms_move_out_from_slab_middle_A": {"Br": -0.03}}, "ground_state": {"method": "r²SCAN+rVV10", "program": "dft", "energy_above_hull_meV_per_atom": 0, "magnetic_order": "none"}, "notes_on_the_results": {"notes": ["The values leave out spin–orbit coupling, which takes the crystal's gap from 3.12 to 2.84 eV, and can move both band edges."]}, "run_times": {"this_property": ["The learned potential PET-OMat, first guess at the structure, which DFT may not use (20 atoms): 9 s on 4 vCPUs (Intel Xeon).", "The learned potential PET-OMat, screening and relaxations of candidate slabs, 3 runs (at most 128 atoms): from 58 s (1 face) to 8.1 min (14 faces) on 16 vCPUs, summing to 11 min.", "r²SCAN+rVV10 relaxation in a fixed cell, 8 runs (cell with vacuum): from 12 s (20 atoms, 8 k-points, 5 steps) to 53 s (60 atoms, 4 k-points, 7 steps) on 16 vCPUs, summing to 4.4 min.", "r²SCAN+rVV10 single point, 5 runs (20 atoms): from 20 s (25 k-points) to 43 s (15 k-points, cell with vacuum) on 4 vCPUs (Intel Xeon), summing to 2.4 min.", "r²SCAN+rVV10 single point, 10 runs (cell with vacuum): from 7 s (40 atoms, 3 k-points) to 2.2 min (60 atoms, 10 k-points) on 16 vCPUs, summing to 5.0 min.", "r²SCAN+rVV10 single point with band energies, 4 runs (cell with vacuum): from 31 s (40 atoms, 15 k-points, bands at 21 k-points) to 98 s (60 atoms, 10 k-points, bands at 21 k-points) on 16 vCPUs (AMD EPYC), summing to 4.2 min.", "r²SCAN+rVV10 single point with band energies, 2 runs (20 atoms, bands at 1 k-point): 16 s (12 k-points) and 18 s (20 k-points) on 4 vCPUs (Intel Xeon).", "HSE06 single point with band energies (20 atoms, 12 k-points, bands at 3 k-points): 33 s on 32 vCPUs (Intel Xeon).", "HSE06 single point, 4 runs (cell with vacuum): from 22 s (20 atoms, 6 k-points) to 92 s (40 atoms, 3 k-points) on 16 vCPUs, summing to 3.6 min.", "Together these used 8.0 vCPU-hours.", "These runs were for 4 cuts of its faces together."]}}